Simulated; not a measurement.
{"formula": "Zr3TiSn2", "space_group": "Ibam", "property": "orbital make-up of the electronic states", "method": {"name": "r²SCAN, with Löwdin's projections of the states", "program": "our DFT code", "known_error": "In our tests on 61 crystals, our DFT code and VASP agreed within 0.05 eV on a centre and 1 point on a share nine times in ten, but another choice of orbitals often changes a share by 10 to 60% of itself, and typically moves a centre by 0.1 eV, or by 0.3 for an early metal's d and 0.7 for a metal's p."}, "notes": ["Our DFT code projects the states on free atoms' orbitals, made orthogonal by Löwdin's method, and our own script averages over energy, so counts and shares are approximate.", "A shell's centre is the mean energy of the middle 80% of its filled states, over all its element's atoms, and its marks are the means around their 10% and 90% points. Its count includes its share of the bonds, so a formally empty shell has one too.", "Energies are from the Fermi level, and states are counted down to −17 eV. A shell may have gaps between its marks, so its centre is a mean and needn't be a level. Weight in a distant band can pull a mark far out, and the centre too.", "Densities of states are of both spins, and are converged to about 5%, except beside narrow peaks and in dips. Those at the Fermi level are averaged over about 0.1 eV, so beside a steep edge they take in its tail.", "The rest of the states lies in shells that aren't named, such as most elements' outer s, or in no orbital, as between the atoms. Most metals' empty p shells aren't projected on, so their neighbours' counts and shares take in part of that weight.", "These states are calculated without spin–orbit coupling, which would split Sn 5p.", "The remaining notes are on the crystal's structure and ground state.", "r²SCAN can give a metal moments that are too large, or that the real one lacks, and can choose the wrong order."], "values": {"filled_shells": {"Zr 4d": {"electrons_per_atom": 3.1, "centre_eV": -1.55, "lower_mark_eV": -4.6, "upper_mark_eV": -0.3}, "Ti 3d": {"electrons_per_atom": 2.9, "centre_eV": -1.24, "lower_mark_eV": -3.1, "upper_mark_eV": -0.4}, "Sn 5s": {"electrons_per_atom": 1.3, "centre_eV": -7.88, "lower_mark_eV": -8.7, "upper_mark_eV": -6.0}, "Sn 5p": {"electrons_per_atom": 3.1, "centre_eV": -2.59, "lower_mark_eV": -4.1, "upper_mark_eV": -1.2}}, "states_at_the_fermi_level_per_eV_per_atom": 0.58, "mean_states_per_eV_per_atom_in_ranges_from_the_fermi_level": {"−1.5 to 0 eV": 0.94, "−0.3 to 0 eV": 0.67, "0 to 0.3 eV": 0.45, "0 to 1.5 eV": 0.68}, "shares_at_the_fermi_level_percent": {"Zr 4d": 68, "Ti 3d": 20, "Sn 5p": 6, "the rest": 5}, "states_at_the_fermi_level_per_eV_per_atom_of_its_element": {"Zr 4d": 0.8, "Ti 3d": 0.71, "Sn 5s": 0.004, "Sn 5p": 0.11}}, "structure": {"cell": {"a": 5.78, "b": 15.899, "c": 5.771}, "sites": [["Zr", "4a", 0, 0, 0.25], ["Zr", "8j", 0.2429, 0.1791, 0], ["Ti", "4b", 0.5, 0, 0.25], ["Sn", "8j", 0.2393, 0.3651, 0]], "relaxed_in": "r²SCAN", "starting_structure": "a calculated one from the Alexandria database"}, "ground_state": {"method": "r²SCAN", "program": "our DFT code", "energy_above_hull_meV_per_atom": 34, "magnetic_order": "antiferromagnetic"}, "notes_on_the_results": {"notes": ["Within 1.5 eV of the Fermi level the density of states, per eV and atom and averaged over about 0.1 eV, is highest (1.72) at −1.05 eV. It stays above half of that from −1.18 to −0.43 eV. Within 1.5 eV of the Fermi level it is lowest (0.38) at +0.25 eV.", "The remaining notes are on the crystal's structure and ground state.", "The crystal's relaxation began in space group C2/c with 12 atoms in the primitive cell, and ended within 0.03 Å of the higher symmetry of space group Ibam."]}, "run_times": {"this_property": ["Our DFT code, r²SCAN single point with density of states (24 atoms, 140 k-points, 648-point k-mesh for the density of states, spin-polarised): 5.3 min on 16 vCPUs (AMD EPYC)."]}}